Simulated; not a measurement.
{"formula": "YAgSn2S4", "space_group": "P2/m", "property": "effective masses", "method": {"name": "r²SCAN without spin–orbit coupling or phonons, as the bare bands' conductivity masses, averaged over each edge's carriers at 300 K", "program": "The DFT code and BoltzTraP2 26.3.1", "known_error": "In our tests against HSE06 with spin–orbit coupling, r²SCAN's mean masses were 8% off for the electrons of 12 semiconductors and 13% off for the holes of nine, which were mostly too light."}, "notes": ["A carrier's mass is the harmonic mean over directions.", "The distance to the next band is the least at one k-point, among the states within 0.1 eV of the edge.", "Spin–orbit coupling on its heavy atoms can change the masses markedly.", "Coordinates of k are in the reciprocal axes of the conventional cell.", "The remaining notes are on the crystal's structure and ground state.", "r²SCAN puts Cu's and Ag's filled d levels too high, so such a compound's gap is typically 0.6 to 1.1 eV too narrow, and can close."], "values": {"electron_mass_mₑ": 0.58, "electron_masses_by_direction_mₑ": {"along b": 0.24, "at 17° from [101]": 1.2, "at 15° from [10−1]": 6.8}, "electron_density_of_states_mass_mₑ": 1.1, "effective_density_of_conduction_states_at_300_K_per_cm3": 2.8e+19, "conduction_bottom_at": "zone-boundary point k = (0, 0, 0.5)", "distance_to_the_next_conduction_band_eV": 0.3, "hole_mass_mₑ": 0.4, "hole_masses_by_direction_mₑ": {"normal to the ab plane": 0.31, "along b": 0.39, "along a": 0.59}, "hole_density_of_states_mass_mₑ": 0.97, "effective_density_of_valence_states_at_300_K_per_cm3": 2.4e+19, "valence_top_at": "zone-boundary point k = (0, 0.5, 0)", "distance_to_the_next_valence_band_eV": 1.1}, "structure": {"cell": {"a": 6.853, "b": 4.02, "c": 7.111, "beta": 109.16}, "sites": [["Ag", "1a", 0, 0, 0], ["Y", "1e", 0.5, 0.5, 0], ["Sn", "1f", 0, 0.5, 0.5], ["Sn", "1g", 0.5, 0, 0.5], ["S", "2m", 0.2632, 0, 0.7649], ["S", "2n", 0.2519, 0.5, 0.2365]], "relaxed_in": "r²SCAN", "starting_structure": "a calculated one from the Alexandria database"}, "ground_state": {"method": "r²SCAN", "program": "dft", "energy_above_hull_meV_per_atom": 119, "magnetic_order": "none"}, "run_times": {"this_property": ["r²SCAN single point with band energies (8 atoms, 120 k-points, bands at 84 k-points): 17 s on 4 vCPUs (AMD EPYC).", "r²SCAN single point with band energies, 4 runs (8 atoms, 120 k-points): from 6 s (bands at 264 k-points) to 12 s (bands at 320 k-points) on 16 vCPUs (AMD EPYC), summing to 39 s.", "BoltzTraP2, band interpolation and Boltzmann transport (8 atoms, 3 bands, 591 irreducible k-points): 7 s on 4 vCPUs (AMD EPYC).", "Together these used 12 vCPU-minutes."]}}